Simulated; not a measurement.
{"formula": "Ca2Pt2Al3", "space_group": "C2/m", "property": "Bader charges", "method": {"name": "r²SCAN, with Bader's analysis of the density", "program": "our DFT code", "known_error": "In our tests on over 100 crystals, our DFT code's and VASP's mean charges of an element differed by 0.01 e in the median, and by about 0.3 e at most, in perchlorates, where our DFT code's match a calculation with all the electrons."}, "notes": ["Sites are numbered by element in the order of the structure's list, and are given only where an element's atoms differ by 0.05 e or more.", "A Bader charge is not an oxidation state: in a salt it's usually smaller, and in an alloy it also counts how the atoms share the space.", "Our own script averages the atoms' charges, and gives any maximum of the density on a bond between two like atoms of a non-metal or metalloid to those atoms.", "Electrons between the atoms, as in an electride, count as an atom's unless the density has a maximum there.", "The values leave out spin–orbit coupling."], "structure": {"cell": {"a": 10.672, "b": 4.158, "c": 7.207, "beta": 117.89}, "sites": [["Ca", "4i", 0.3578, 0, 0.2279], ["Pt", "4i", 0.3711, 0, 0.791], ["Al", "2a", 0, 0, 0], ["Al", "4i", 0.1501, 0, 0.4385]], "relaxed_in": "r²SCAN", "starting_structure": "a calculated one from the Alexandria database"}, "values": {"mean_charges_e": {"Ca": 1.38, "Pt": -3.39, "Al": 1.34}, "charges_of_unlike_sites_e": {"Al1": 1.6, "Al2": 1.21}, "mean_basin_volumes_Å3": {"Ca": 14.3, "Pt": 37.3, "Al": 12.7}}, "ground_state": {"method": "r²SCAN", "program": "our DFT code", "energy_above_hull_meV_per_atom": 10, "magnetic_order": "none"}, "run_times": {"this_property": ["Our DFT code, r²SCAN single point with Bader charges (7 atoms, 672 k-points): 12 s on 16 vCPUs (AMD EPYC)."]}}